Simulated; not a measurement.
{"formula": "Zr2CoRhSb2", "space_group": "Pm", "property": "refractive index and optical absorption", "method": {"name": "r²SCAN by independent particles, moved to HSE06's gap, without excitons, local fields, phonons or spin–orbit coupling", "program": "dft", "known_error": "In our tests on 54 crystals with direct gaps over 1.2 eV, it missed the refractive index measured below the gap by 3% on average, while Abbe numbers were about a quarter too high, and absorption near the edge was often only half the measured."}, "notes": ["If p, d or f levels of Sb form a band edge, spin–orbit coupling mixes them, which can brighten a weak or forbidden transition, though not one that parity forbids, and can shrink the spread between polarisations.", "The onsets share the error of HSE06's gap. In our tests on eight compounds of Cr, Fe, Co or Ni without moments, HSE06's gap was always wider than the measured one, by 0.5 to 2.3 eV, about as much as it lay above plain r²SCAN's.", "The remaining notes are on the crystal's structure and ground state.", "r²SCAN puts the magnetic metals Cr, Fe and Co too low in energy beside many of their compounds, so one that has been made can seem unstable, most of all where that element is among its competing phases."], "caution": "Some of these results are doubtful; see the notes after them.", "structure": {"cell": {"a": 7.583, "b": 4.37, "c": 14.507, "beta": 99.89}, "sites": [["Zr", "1a", 0, 0, 0], ["Zr", "1a", 0.2429, 0, 0.7488], ["Zr", "1a", 0.4907, 0, 0.4906], ["Zr", "1a", 0.7512, 0, 0.2493], ["Zr", "1b", 0.2388, 0.5, 0.248], ["Zr", "1b", 0.4859, 0.5, 0.9961], ["Zr", "1b", 0.7419, 0.5, 0.7458], ["Zr", "1b", 0.9916, 0.5, 0.49], ["Co", "1a", 0.0573, 0, 0.1862], ["Co", "1a", 0.3036, 0, 0.9351], ["Co", "1a", 0.8063, 0, 0.4308], ["Co", "1b", 0.3035, 0.5, 0.4303], ["Rh", "1a", 0.554, 0, 0.6821], ["Rh", "1b", 0.0547, 0.5, 0.6829], ["Rh", "1b", 0.5566, 0.5, 0.1851], ["Rh", "1b", 0.8063, 0.5, 0.9353], ["Sb", "1a", 0.1195, 0, 0.3706], ["Sb", "1a", 0.3625, 0, 0.1212], ["Sb", "1a", 0.6112, 0, 0.8736], ["Sb", "1a", 0.8658, 0, 0.614], ["Sb", "1b", 0.1235, 0.5, 0.8738], ["Sb", "1b", 0.3642, 0.5, 0.614], ["Sb", "1b", 0.6186, 0.5, 0.3738], ["Sb", "1b", 0.8756, 0.5, 0.1249]], "relaxed_in": "r²SCAN", "starting_structure": "a calculated one from the Open Quantum Materials Database"}, "values": {"refractive_index_at_long_wavelengths": 3.95, "electronic_permittivity": 15.6, "refractive_index_at_589_nm": 5.23, "refractive_index_at_589_nm_by_polarisation": {"along b": 5.2, "at 21° from a": 5.24, "at 31° from c": 5.26}, "birefringence_at_long_wavelengths": 0.015, "birefringence_at_589_nm": 0.065, "abbe_number": null, "onset_of_direct_absorption_at_1_per_μm_eV": 1.99, "onset_above_band_gap_eV": 0.75, "onset_of_direct_absorption_at_10_per_μm_eV": 2.25, "direct_absorption_at_589_nm_per_μm": 2.6, "efficiency_of_an_ideal_solar_cell_0.5_μm_thick_by_direct_absorption_percent": 14.2}, "ground_state": {"method": "r²SCAN", "program": "dft", "energy_above_hull_meV_per_atom": 12, "magnetic_order": "none"}, "notes_on_the_results": {"notes": ["Every transition is moved up by 0.24 eV, which makes the least direct gap 1.35 eV, as in HSE06. The band gap in HSE06 is 1.24 eV, and without phonons nothing is absorbed between the two.", "The transition across r²SCAN's least direct gap, at Γ, is forbidden or nearly so: its Kane energy 2|p|²/m is under 0.01 eV. The first transition at that point whose mean Kane energy is 1 eV or more lies 1.19 eV higher.", "Direct absorption that is under 1 per μm, but can still matter in a thick piece, begins at the least direct gap of 1.35 eV.", "Some polarisation reaches 1 per μm at 1.93 eV, and at 2.02 eV all of them do, a spread of 0.10 eV. The first polarisation lies along c and the last perpendicular to the bc plane, 87° apart.", "Up to 8 eV, the mean ε₂, smoothed by 0.1 eV, has a peak of 29 at 3.2 eV.", "Light of 589 nm lies above the direct gap, so the index there is the real part of a complex one, which we haven't tested and which can change fast with the wavelength. The mean index rises by 1.2106 from 656 to 486 nm, for an Abbe number of 3.5, which doesn't count, since the crystal absorbs at or near those wavelengths.", "Sunlight (AM1.5G) offers 38.1 mA/cm² above the band gap of 1.24 eV, of which a film 500 nm thick on a mirror, with no reflection at its front, absorbs 16.7 by direct transitions. With only the radiative loss of a perfect absorber with that gap, a film's efficiency would be 14.2%.", "The remaining notes are on the crystal's structure and ground state.", "Without spin–orbit coupling, a narrow gap in r²SCAN of a compound of Sb, Te, Hg or Tl can be too wide as well as too narrow."]}, "run_times": {"this_property": ["HSE06 single point with band energies (24 atoms, 36 k-points, bands at 5 k-points): 54 s on 32 vCPUs (AMD EPYC).", "r²SCAN single point with independent-particle optics (24 atoms, 40 k-points, 348 bands, k·p interpolation between the k-points): 7.4 min on 4 vCPUs (AMD EPYC).", "r²SCAN single point with independent-particle optics (24 atoms, 40 k-points, 1 k-point for the optics, 114 empty bands): 4.1 min on 4 vCPUs (AMD EPYC).", "Together these used 75 vCPU-minutes."]}}